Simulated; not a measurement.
{"formula": "ZnTa2N4", "space_group": "Fd-3m", "property": "infrared spectrum", "method": {"name": "r²SCAN, from the harmonic vibrations at Γ and the Born charges", "program": "dft", "known_error": "In our tests of r²SCAN on 200 measured infrared and Raman lines of 41 crystals, half of the frequencies were within 1.6% and nine in ten within 7%, soft ones worst, but no intensity was compared with a measurement."}, "notes": ["By symmetry, the optical modes are A1g + Eg + 3T2g, seen in Raman spectra alone; 4T1u, seen in infrared spectra alone; and 2A2u + 2Eu + T1g + 2T2u, seen in neither.", "Only a few kinds of bond are examined in naming a mode's motion, so it may also stretch others.", "The lines are at their harmonic, transverse frequencies, and a negative one is imaginary. Stability away from Γ wasn't calculated. Intensities are areas, averaged over directions and for a mole of the formula as it's written. A relative one has the largest as 100, and is null where symmetry forbids the line. Only the main shares of the kinetic energy are given.", "The values leave out spin–orbit coupling."], "caution": "Some of these results are doubtful; see the notes after them.", "values": {"infrared_active_lines": 4, "strongest_line_cm-1": null, "as_calculated_for_the_unstable_structure": {"strongest_line_cm-1": null, "its_intensity_km_per_mol": null, "total_intensity_km_per_mol": 19132, "highest_polar_longitudinal_frequency_cm-1": 627, "lines": [{"frequency_cm-1": -151, "symmetry": "T1u", "relative_intensity": 100, "raman_active": false, "kinetic_energy": "N 54%, Ta 44%", "motion": "stretches Ta–N"}, {"frequency_cm-1": -54, "symmetry": "T2u", "relative_intensity": null, "raman_active": false, "kinetic_energy": "Ta 100%"}, {"frequency_cm-1": 112, "symmetry": "Eu", "relative_intensity": null, "raman_active": false, "kinetic_energy": "Ta 100%"}, {"frequency_cm-1": 172, "symmetry": "T2g", "relative_intensity": null, "raman_active": true, "kinetic_energy": "Zn 99%"}, {"frequency_cm-1": 173, "symmetry": "T1u", "relative_intensity": 18, "raman_active": false, "kinetic_energy": "Zn 79%"}, {"frequency_cm-1": 292, "symmetry": "T1u", "relative_intensity": 18, "raman_active": false, "kinetic_energy": "Ta 72%, N 24%"}, {"frequency_cm-1": 332, "symmetry": "A2u", "relative_intensity": null, "raman_active": false, "kinetic_energy": "Ta 100%"}, {"frequency_cm-1": 338, "symmetry": "T2u", "relative_intensity": null, "raman_active": false, "kinetic_energy": "N 100%", "motion": "stretches Ta–N"}, {"frequency_cm-1": 485, "symmetry": "T1g", "relative_intensity": null, "raman_active": false, "kinetic_energy": "N 100%", "motion": "stretches Ta–N"}, {"frequency_cm-1": 533, "symmetry": "T1u", "relative_intensity": 6, "raman_active": false, "kinetic_energy": "N 97%", "motion": "stretches Ta–N and Zn–N"}, {"frequency_cm-1": 541, "symmetry": "Eg", "relative_intensity": null, "raman_active": true, "kinetic_energy": "N 100%", "motion": "stretches Ta–N"}, {"frequency_cm-1": 541, "symmetry": "Eu", "relative_intensity": null, "raman_active": false, "kinetic_energy": "N 100%", "motion": "stretches Ta–N"}, {"frequency_cm-1": 562, "symmetry": "T2g", "relative_intensity": null, "raman_active": true, "kinetic_energy": "N 99%", "motion": "stretches Ta–N and Zn–N"}, {"frequency_cm-1": 697, "symmetry": "A2u", "relative_intensity": null, "raman_active": false, "kinetic_energy": "N 100%", "motion": "stretches Zn–N and Ta–N"}, {"frequency_cm-1": 717, "symmetry": "T2g", "relative_intensity": null, "raman_active": true, "kinetic_energy": "N 100%", "motion": "stretches Ta–N"}, {"frequency_cm-1": 758, "symmetry": "A1g", "relative_intensity": null, "raman_active": true, "kinetic_energy": "N 100%", "motion": "stretches Zn–N and Ta–N"}]}}, "structure": {"origin_choice": 2, "cell": {"a": 8.728}, "sites": [["Zn", "8a", 0.125, 0.125, 0.125], ["Ta", "16d", 0.5, 0.5, 0.5], ["N", "32e", 0.2609, 0.2609, 0.2609]], "relaxed_in": "r²SCAN", "starting_structure": "a calculated one from the Alexandria database"}, "ground_state": {"method": "r²SCAN", "program": "dft", "energy_above_hull_meV_per_atom": 30, "magnetic_order": "none"}, "notes_on_the_results": {"notes": ["The mode at 151i cm⁻¹ would give the strongest line if its frequency were real. No line or strength counts as a value, since the structure is unstable.", "The Born charges, as means over directions and each element's atoms, are 2.62 for Zn, 7.47 for Ta and −4.39 for N. A line's dipole needn't follow from the mean Born charges, since their principal values run from 5.09 to 12.23 for Ta and from −4.96 to −3.25 for N.", "An imaginary frequency means that in r²SCAN the crystal would distort along that vibration. Moving the atoms along the vibration at 151i cm⁻¹ would lower the space group to I4_1md, R3m or Ima2, or further, depending on how its components are combined.", "The remaining notes are on the crystal's structure and ground state.", "At its size, the gap in r²SCAN is typically 20 to 40% too narrow, by our tests, and can be under half the real one."]}, "run_times": {"this_property": ["r²SCAN DFPT Γ-point phonons, permittivity and Born charges with their ground state (14 atoms, 6×6×6 k-mesh, 9×9×9 k-mesh for the density and further k-points of its own for the field's response): 59 s on 16 vCPUs (AMD EPYC)."]}}